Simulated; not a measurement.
{"formula": "Ti3Fe4Ge2Si2", "space_group": "Immm", "property": "relaxed structure and formation energy", "method": {"name": "r²SCAN", "program": "dft", "known_error": "On magnetic metals in our tests, it missed measured formation enthalpies by 0.08 eV per atom and volumes by 2% on average. Its competing phases and elements may have used any of our builds. Put on one zero, their energies agreed within 0.13 meV per atom in nine of ten, but about one magnetic run in fifty ended in another state."}, "notes": ["A learned potential took the relaxation's first steps, and DFT finished it. No distortion of lower symmetry was looked for, except any that an order of spins or orbitals brings, so the crystal may be unstable against one.", "The hull is built from a list of measured and predicted phases of these elements, in the same method. Most of those were relaxed by a learned potential and then loosely by DFT, which in a few left the potential's cell as it was.", "In our tests the cohesive energies of 22 transition metals missed by 0.4 eV per atom on average, and a compound carries its elements' errors in proportion.", "The states at the Fermi level are averaged over about 0.1 eV.", "A label such as Ti1 counts that element's sites, in the structure's order.", "Our list of phases has no other structure of this formula, so none was compared.", "r²SCAN puts the magnetic metals Cr, Fe and Co too low in energy beside many of their compounds, so one that has been made can seem unstable, most of all where that element is among its competing phases. In our tests, the formation energies of CoSb, Co₂P, Zr₂Co, HfCo₂, FeGe, FeSi and Cr₃Si lay about 0.1 to 0.2 eV per atom above measured ones, but those of Pt's alloys with Cr or Fe (CrPt₃, FePt, FePt₃ and Fe₃Pt) lay about as far below.", "r²SCAN can give a metal moments that are too large, or that the real one lacks, and can choose the wrong order."], "caution": "Some of these results are doubtful; see the notes after them.", "structure": {"cell": {"a": 3.621, "b": 6.67, "c": 12.531}, "sites": [["Ti", "2a", 0, 0, 0], ["Ti", "4j", 0.5, 0, 0.3749], ["Fe", "8l", 0, 0.3007, 0.32], ["Ge", "4h", 0, 0.1967, 0.5], ["Si", "4i", 0, 0, 0.2197]], "relaxed_in": "r²SCAN", "before_relaxation": {"source": "a guess, made by putting other elements into a known structure and scaling its cell", "space_group": "Immm", "cell": {"a": 3.709, "b": 6.403, "c": 12.578}, "sites": [["Ti", "2a", 0, 0, 0], ["Ti", "4j", 0.5, 0, 0.3696], ["Fe", "8l", 0, 0.3006, 0.3205], ["Ge", "4h", 0, 0.201, 0.5], ["Si", "4i", 0, 0, 0.2154]]}}, "values": {"formation_energy_eV_per_atom": -0.452, "energy_above_hull_meV_per_atom": 67, "cohesive_energy_eV_per_atom": 4.98, "band_gap_eV": 0.0, "states_at_fermi_level_per_eV_per_atom": 0.35, "unenhanced_sommerfeld_coefficient_mJ_per_K2_per_mol_of_atoms": 0.82, "density_g_per_cm3": 6.24, "volume_Å3_per_atom": 13.76, "magnetic_order": "ferromagnetic", "kind_of_order_is_decided_in_this_method": false, "net_moment_μB_per_formula_unit": 7.6, "dimensions_of_bonding": 3, "is_polar": false, "nearest_neighbours_Å": {"Fe–Si": 2.3, "Fe–Ge": 2.36, "Ti–Si": 2.66, "Ti–Ge": 2.71}, "neighbours": {"Ti1": "4 Ge at 2.71 Å, 2 Si at 2.75 Å and 8 Fe at 3.18 Å", "Ti2": "2 Si at 2.66 Å, 4 Ge at 2.73 Å, 6 Fe (2 at 2.78 and 4 at 2.79 Å) and 1 Ti at 3.14 Å", "Fe": "3 Si (2 at 2.30 and 1 at 2.37 Å), 1 Ge at 2.36 Å, 3 Fe (2 at 2.61 and 1 at 2.66 Å) and 5 Ti (1 at 2.78, 2 at 2.79 and 2 at 3.18 Å)", "Ge": "2 Fe at 2.36 Å (146° apart), 1 Ge at 2.62 Å and 6 Ti (2 at 2.71 and 4 at 2.73 Å)", "Si": "6 Fe (4 at 2.30 and 2 at 2.37 Å) and 3 Ti (2 at 2.66 and 1 at 2.75 Å)"}, "shortest_distances_of_other_pairs_Å": {"Si–Si": 3.62, "Ge–Si": 3.75}, "lowest_mixture_of_other_formulas": [{"formula": "Ti3Fe3Ge2Si", "space_group": "P-62m", "share_of_atoms": 0.701, "formation_energy_eV_per_atom": -0.569, "structure_is_by_analogy": true}, {"formula": "TiFe4Si3", "space_group": "P4/mmm", "share_of_atoms": 0.208, "formation_energy_eV_per_atom": -0.414, "structure_is_by_analogy": true}, {"formula": "TiFe2Si2", "space_group": "Pbcm", "share_of_atoms": 0.065, "formation_energy_eV_per_atom": -0.51, "structure_is_by_analogy": true}, {"formula": "Ge", "share_of_atoms": 0.026}], "energy_above_that_mixture_meV_per_atom": 67}, "notes_on_the_results": {"notes": ["The formation energy is relative to ω-Ti (lower in r²SCAN than its usual form), ferromagnetic bcc Fe, diamond Ge and diamond Si.", "The magnetic order is undecided, since the lowest states are too close to rank with confidence."]}, "run_times": {"relaxation_and_ground_state": ["The learned potential PET-OMat, first guess at the structure, which DFT may not use (11 atoms): 9 s on 4 vCPUs (AMD EPYC).", "r²SCAN single point, 2 runs (11 atoms, spin-polarised): 28 s (72 k-points) and 67 s (288 k-points, light settings) on 4 vCPUs (AMD EPYC).", "r²SCAN single point (11 atoms, 288 k-points, spin-polarised, light settings): 26 s on 16 vCPUs (AMD EPYC).", "r²SCAN relaxation, 5 runs (spin-polarised): from 20 s (11 atoms, 288 k-points, 7 steps) to 68 s (22 atoms, 135 k-points, 8 steps) on 16 vCPUs (AMD EPYC), summing to 3.2 min.", "r²SCAN single point, 5 runs (11 atoms): from 12 s (288 k-points, light settings) to 29 s (288 k-points, spin-polarised, light settings) on 4 vCPUs (AMD EPYC), summing to 1.7 min.", "r²SCAN single point, 21 runs (spin-polarised): from 11 s (11 atoms, 288 k-points, light settings) to 33 s (44 atoms, 72 k-points, light settings) on 16 vCPUs, summing to 7.0 min.", "r²SCAN single point with band energies (11 atoms, 648 k-points, bands at 249 k-points, spin-polarised): 25 s on 16 vCPUs (AMD EPYC).", "Together these used 3.2 vCPU-hours."]}}